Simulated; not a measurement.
{"material": "amorphous Co₆₅Fe₂₃B₆Zr₆", "nominal_atomic_percent": {"B": 6.0, "Co": 65.0, "Fe": 23.0, "Zr": 6.0}, "how_its_cells_were_made": "The learned potential PET-OMat-S 1.0 cooled 4 melts of about 100 atoms (starting temperature 2600 to 2900 K) at 71 to 230 K/ps, with its pressure corrected to DFT's, to 45% of their starting temperature, and then to 300 K in a few ps. VASP, in r²SCAN at one k-point, with collinear spin from a ferromagnetic start, then relaxed each glass's atoms and volume at 0 K. So fast a quench leaves more disorder than a real glass has, and the composition may really crystallise or unmix.", "cell": "Number 2 of 4. One cell's values scatter about the glass's.", "atoms_in_the_cell": {"B": 6, "Co": 66, "Fe": 23, "Zr": 6}, "structure": {"method": "A learned potential's quench, relaxed in r²SCAN by VASP.", "cubic_cell_side_angstrom": 10.518, "positions_angstrom": {"B": [[1.93, 1.61, 5.71], [6.94, 1.09, 8.39], [9.25, 0.89, 5.03], [4.23, 4.21, 1.97], [5.02, 7.57, 3.61], [3.18, 5.51, 7.18]], "Co": [[5.32, 9.12, 4.93], [3.24, 10.43, 5.13], [7.72, 8.62, 1.14], [0.65, 6.91, 3.85], [7.37, 0.18, 4.69], [3.52, 3.69, 8.02], [5.0, 10.02, 0.43], [7.61, 9.87, 7.71], [3.34, 5.73, 9.4], [10.37, 6.22, 7.42], [6.64, 4.44, 10.04], [8.02, 1.59, 6.73], [8.47, 5.21, 8.55], [4.73, 1.77, 1.72], [9.61, 9.87, 6.27], [3.05, 7.24, 3.33], [3.89, 2.32, 5.65], [0.68, 5.3, 0.26], [8.69, 3.07, 5.01], [3.42, 1.09, 7.46], [8.32, 5.79, 6.11], [3.06, 8.38, 0.97], [1.88, 3.71, 6.05], [2.53, 4.54, 3.77], [1.87, 6.05, 5.64], [7.15, 4.01, 6.87], [3.67, 9.13, 6.96], [5.95, 1.95, 10.25], [7.59, 6.63, 10.26], [2.89, 0.37, 1.31], [4.39, 3.98, 10.46], [10.49, 1.86, 6.26], [0.42, 4.93, 2.57], [4.82, 5.58, 3.43], [9.91, 6.79, 9.66], [4.67, 3.21, 3.62], [9.78, 3.79, 7.21], [10.21, 3.43, 9.51], [2.04, 3.61, 10.1], [5.61, 0.42, 6.42], [0.73, 0.35, 4.56], [6.23, 4.03, 1.76], [3.64, 1.81, 9.82], [8.74, 6.56, 3.96], [1.17, 7.17, 1.69], [2.46, 3.0, 1.78], [1.16, 1.42, 10.47], [7.78, 8.47, 5.54], [9.99, 7.58, 5.73], [6.21, 2.5, 5.44], [1.75, 7.28, 9.87], [2.78, 1.52, 3.54], [6.87, 8.35, 3.27], [5.14, 0.87, 4.01], [1.54, 8.58, 5.4], [9.19, 0.42, 1.05], [7.21, 6.05, 2.29], [5.22, 10.5, 8.66], [9.37, 6.83, 1.68], [8.78, 4.06, 2.86], [8.76, 8.84, 9.62], [8.04, 2.46, 0.83], [4.2, 8.04, 9.11], [2.31, 7.39, 7.61], [7.36, 0.19, 10.15], [1.42, 4.93, 8.19]], "Fe": [[7.92, 2.89, 8.89], [1.95, 9.31, 3.07], [10.42, 2.92, 1.33], [10.35, 4.88, 5.08], [6.33, 6.71, 5.13], [0.79, 0.83, 2.25], [8.2, 7.49, 7.75], [4.55, 4.59, 5.74], [0.69, 2.83, 3.94], [6.84, 0.13, 2.15], [4.46, 9.53, 2.7], [9.12, 1.55, 3.08], [1.38, 10.43, 6.91], [1.49, 2.31, 8.11], [3.98, 7.08, 5.64], [2.79, 5.52, 1.39], [5.86, 8.44, 7.1], [6.87, 4.54, 4.28], [5.49, 2.55, 7.87], [6.42, 8.5, 9.5], [0.22, 8.55, 8.09], [6.91, 2.33, 3.19], [8.82, 4.75, 0.52]], "Zr": [[9.49, 9.23, 3.41], [5.14, 6.87, 0.98], [2.56, 9.97, 9.31], [0.33, 9.18, 0.55], [9.73, 0.75, 8.75], [5.6, 5.9, 8.06]]}}, "density": {"method": "The volume that VASP's r²SCAN gave after the learned potential's quench.", "known_error": "Against 31 measured amorphous metals it was 3% high on average, and its root-mean-square error in a change was 9%.", "g_per_cm3": 8.26}}